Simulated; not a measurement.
{"formula": "NbVF6", "space_group": "Fm-3m", "property": "Bader charges", "method": {"name": "r²SCAN+U (U = 1 eV on V), with Bader's analysis of the density", "program": "our DFT code", "known_error": "In our tests on over 100 crystals, our DFT code's and VASP's mean charges of an element differed by 0.01 e in the median, and by about 0.3 e at most, in perchlorates, where our DFT code's match a calculation with all the electrons."}, "notes": ["A Bader charge is not an oxidation state: in a salt it's usually smaller, and in an alloy it also counts how the atoms share the space.", "Our own script averages the atoms' charges, and gives any maximum of the density on a bond between two like atoms of a non-metal or metalloid to those atoms.", "The remaining notes are on the crystal's structure and ground state.", "r²SCAN+U can choose the wrong magnetic order, or give one to a crystal that really has none."], "caution": "The crystal's structure or ground state is in some doubt; see the notes after the results.", "structure": {"cell": {"a": 8.072}, "sites": [["Nb", "4a", 0, 0, 0], ["V", "4b", 0.5, 0.5, 0.5], ["F", "24e", 0.2462, 0, 0]], "relaxed_in": "r²SCAN+U (U = 1 eV on V)", "starting_structure": "a calculated one from the Materials Cloud three-dimensional crystals database, as copied in the data set Massive Atomic Diversity"}, "values": {"mean_charges_e": {"Nb": 2.71, "V": 1.74, "F": -0.74}, "mean_basin_volumes_Å3": {"Nb": 10.6, "V": 10.0, "F": 16.0}}, "ground_state": {"method": "r²SCAN+U", "program": "our DFT code", "energy_above_hull_meV_per_atom": 11, "magnetic_order": "antiferromagnetic"}, "notes_on_the_results": {"notes": ["The basins leave out 11% of the cell, where the density is under 0.001 electrons per bohr³.", "The remaining notes are on the crystal's structure and ground state.", "Another structure of this formula, one from the Materials Project in space group R-3, lies 5 meV per atom below the crystal.", "In its magnetic order, a distortion strains the crystal by up to 0.7% and shifts atoms by up to 0.03 Å, which is averaged out in the structure that is given.", "The crystal has moments on Nb, which has no U, and in our tests on such compounds the gap in r²SCAN+U was typically a third of HSE06's."]}, "run_times": {"this_property": ["Our DFT code, r²SCAN+U single point with Bader charges (16 atoms, 150 k-points, spin-polarised): 52 s on 4 vCPUs (AMD EPYC)."]}}